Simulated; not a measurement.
{"formula": "Y7In3N2", "space_group": "Cmmm", "property": "surface energy and work function", "of": {"face": "(1 1 0)", "termination": "half a plane of Y, with YN at 0.46 Å, Y at 0.95 Å and In at 1.45 Å beneath it as cut"}, "method": {"name": "r²SCAN on a slab", "program": "dft", "known_error": "In our r²SCAN tests, work functions were 0.2 eV too low on average and up to 0.7 (37 faces of 16 crystals), and five elements' mean surface energies within 21% of measurement; compounds' are untested."}, "notes": ["The surface stress is rough: in our test on one face of a metal, it went from 0.8 to 1.9 N/m with the mesh and the thickness.", "The cut leaves half of one plane on each side, and a face that ends in a whole plane can have very different values.", "The cut breaks 18.8 Y–Y (3.34 to 3.47 Å), 17.0 Y–In (3.38 Å), 5.1 Y–N (2.41 to 2.42 Å) and 1.7 In–In (3.67 Å) bonds per nm², for the two new faces together.", "The slab is bare and stoichiometric. A learned potential (PET-OMat) chose its cut and starting positions, from which r²SCAN relaxed it. A reconstruction may have been missed, and no other thickness was tried."], "values": {"surface_energy_J_per_m2": 1.25, "work_function_eV": 2.79, "tensile_surface_stress_averaged_over_directions_N_per_m": 1.7, "outer_atoms_move_out_from_slab_middle_A": {"Y": 0.0}}, "structure": {"cell": {"a": 4.84, "b": 24.372, "c": 4.721}, "sites": [["Y", "2a", 0, 0, 0], ["Y", "4i", 0, 0.1992, 0], ["Y", "4i", 0, 0.398, 0], ["Y", "4j", 0, 0.0969, 0.5], ["In", "2c", 0.5, 0, 0.5], ["In", "4j", 0, 0.3065, 0.5], ["N", "4i", 0, 0.099, 0]], "relaxed_in": "r²SCAN", "starting_structure": "a calculated one from the Alexandria database", "slab": {"atoms": 72, "thickness_A": 14.2, "surface_cell": {"a": 4.72, "b": 24.85, "gamma": 90.0}}}, "ground_state": {"method": "r²SCAN", "program": "dft", "energy_above_hull_meV_per_atom": 39, "magnetic_order": "none"}, "notes_on_the_results": {"notes": ["Another cut of this face gives 1.27 J/m², as the mean of its two sides.", "Another cut of this face gives 1.2 J/m², as the mean of its two sides."]}, "run_times": {"this_property": ["The learned potential PET-OMat, first guess at the structure, which DFT may not use (12 atoms): 8 s on 4 vCPUs (Intel Xeon).", "The learned potential PET-OMat, screening and relaxations of candidate slabs, 3 runs (at most 112 atoms): from 36 s (1 face) to 3.8 min (15 faces) on 16 vCPUs (AMD EPYC), summing to 5.5 min.", "r²SCAN relaxation in a fixed cell, 5 runs (cell with vacuum): from 9 s (12 atoms, 64 k-points, 4 steps) to 6.0 min (72 atoms, 12 k-points, 6 steps) on 16 vCPUs, summing to 13 min.", "r²SCAN single point (12 atoms, 144 k-points, cell with vacuum): 36 s on 4 vCPUs (Intel Xeon Platinum 8488C).", "r²SCAN single point, 9 runs: from 41 s (12 atoms, 864 k-points) to 3.5 min (72 atoms, 36 k-points, cell with vacuum) on 16 vCPUs, summing to 15 min.", "Together these used 9.1 vCPU-hours.", "These runs were for 5 cuts of its faces together."]}}